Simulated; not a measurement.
{"formula": "K2S", "space_group": "Fm-3m", "property": "a U for most anions' p and metals' d shells, and the gap", "method": {"name": "ACBN0, starting from the crystal as relaxed in r²SCAN+rVV10", "program": "Octopus 16.4; Quantum ESPRESSO 7.5", "run_in": "PBEsol+U by ACBN0", "as_run": ["Octopus calculated a U, less its J, for each shell below, from its own orbitals and occupations by ACBN0, self-consistently in PBEsol, without spin or spin–orbit coupling and with no atom moved."], "by_quantity": ["band gap: PBEsol with ACBN0's U's"], "in_general": "ACBN0 gives most anions' p shells and most metals' filled or filling d shells a U, from their Hartree–Fock energy, self-consistently in PBEsol without spin–orbit coupling. Its orbitals aren't orthogonalised, which can change gaps by 1 eV. A magnet starts from its ground state's order, and its orbitals' states aren't searched. On 67 crystals, four magnetic, our tests missed measured gaps by 0.5 eV on average, and by up to 2.4. Octopus calculates the U's and the bands, and Quantum ESPRESSO checks the gap with the same U's. Our own scripts read the gaps from them."}, "notes": ["Octopus calculated a U, less its J, for each shell below, from its own orbitals and occupations by ACBN0, self-consistently in PBEsol, without spin or spin–orbit coupling and with no atom moved.", "Hubbard U: S 3p 5.57 eV. No other shell gets one. A state counts towards a U by its share on that shell, so the U is smaller, often by half, where the shell's band mixes with another.", "The band edges were sought on the k-mesh, and at the ground state's own edges and nearest valleys."], "structure": {"cell": {"a": 7.358}, "sites": [["K", "8c", 0.25, 0.25, 0.25], ["S", "4a", 0, 0, 0]], "relaxed_in": "r²SCAN+rVV10", "starting_structure": "a measured one from the Crystallography Open Database"}, "values": {"band_gap_by_ACBN0_in_eV": 4.43, "mean_U_of_the_most_electronegative_anion's_p_shell_by_ACBN0_in_eV": 5.6}, "notes_on_the_results": {"notes": ["Band gap: those U's give 4.43 eV (Quantum ESPRESSO, which checks it, gives 4.41 eV). It is indirect, and the least direct one is 4.62 eV. In plain PBEsol, on the same structure, the gap is 2.33 eV."]}, "run_times": {"this_calculation": ["Octopus, PBEsol ACBN0 self-consistent DFT+U ground state with a second run without U (3 atoms, 4×4×4 k-mesh, 32×32×32 real-space grid): 2.0 min on 16 vCPUs (AMD EPYC)."]}}